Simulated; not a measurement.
{"formula": "Rb3Sr2UTe6", "space_group": "C2/m", "property": "electric field gradients and quadrupole couplings", "method": {"name": "r²SCAN+rVV10", "program": "dft", "known_error": "In our tests on 74 crystals, none a known magnet or with a U, 83 quadrupole couplings lay typically 10% from the measured ones, but small ones can be far off, and in four salts with nearly degenerate d orbitals Fe's Mössbauer splittings were mostly 1.6 to 3 times too large."}, "notes": ["The gradients are for atoms at rest. Vzz is the tensor's principal value of largest size. A coupling is the size of eQVzz/h, for the isotope's tabulated quadrupole moment Q (Stone, IAEA, INDC(NDS)-0833, 2021). A site's number counts its element's sites in the structure's order.", "Spin–orbit coupling is left out, which can move the gradients at and beside U and Te. In our tests it moved some heavy elements' by next to nothing, and Bi's in Bi₂Se₃ by over half.", "The remaining notes are on the crystal's structure and ground state.", "A partly filled 5f shell has several states in r²SCAN, and a calculation can end in one that is up to 0.1 eV per atom above the lowest, with another gap and another ranking of the magnetic orders.", "The ground state's moments on uranium are the spins alone, without the orbital moments that spin–orbit coupling brings. The real moments on uranium, and their order, may be quite different, or they may vanish.", "With moments on an open 5f shell, the gap in r²SCAN+rVV10 was typically one to two thirds of HSE06's in our tests, both without spin–orbit coupling, which may narrow them.", "r²SCAN+rVV10 can choose the wrong magnetic order, or give one to a crystal that really has none."], "caution": "Some of these results are doubtful; see the notes after them.", "structure": {"cell": {"a": 8.129, "b": 14.054, "c": 8.801, "beta": 107.92}, "sites": [["Rb", "2a", 0, 0, 0], ["Rb", "4g", 0, 0.3245, 0], ["Sr", "4h", 0, 0.1655, 0.5], ["U", "2d", 0, 0.5, 0.5], ["Te", "4i", 0.2668, 0, 0.7098], ["Te", "8j", 0.2214, 0.347, 0.7063]], "relaxed_in": "r²SCAN+rVV10", "starting_structure": "a calculated one from the Alexandria database"}, "values": {"sites": {"Rb1": {"Vzz_1e21_V_per_m2": -3.8, "asymmetry": 0.55, "Vzz_axis": "at 37° to its shortest bond (to Te)", "isotope": "87Rb", "quadrupole_coupling_size_MHz": 12.3, "highest_NQR_line_MHz": 6.44}, "Rb2": {"Vzz_1e21_V_per_m2": -2.92, "asymmetry": 0.02, "Vzz_axis": "along c", "isotope": "87Rb", "quadrupole_coupling_size_MHz": 9.44, "highest_NQR_line_MHz": 4.72}, "Sr": {"Vzz_1e21_V_per_m2": 1.24, "asymmetry": 0.24, "isotope": "87Sr", "quadrupole_coupling_size_MHz": 9.13, "highest_NQR_line_MHz": 1.51}, "U": {"Vzz_1e21_V_per_m2": null}, "Te1": {"Vzz_1e21_V_per_m2": 7.13, "asymmetry": 0.18}, "Te2": {"Vzz_1e21_V_per_m2": 7.05, "asymmetry": 0.19}}}, "ground_state": {"method": "r²SCAN+rVV10", "program": "dft", "energy_above_hull_meV_per_atom": 0, "magnetic_order": "antiferromagnetic"}, "notes_on_the_results": {"notes": ["In 10²¹ V/m², Vzz comes out as +0.39 (asymmetry 1.00) at U. That isn't given as a value, since the f shell may be partly filled, and this calculation can't be relied on for which of its orbitals are filled.", "The gradients are those of the magnetic state, whose order, uneven filling of the orbitals or slight distortion can give a site a gradient or an asymmetry that the structure's symmetry forbids. Where it makes a site's atoms differ, the largest is given. Vzz runs from +6.76 to +7.05 at Te2. An NQR line leaves out the hyperfine field of that order, which would split it.", "Where the asymmetry is near 1, Vzz's sign and axis say little."]}, "run_times": {"this_property": ["r²SCAN+rVV10 single point with electric field gradients (24 atoms, 48 k-points, spin-polarised): 4.7 min on 16 vCPUs (Intel Xeon)."]}}